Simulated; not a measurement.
{"formula": "Sr5Mg4Zn", "space_group": "P4/mmm", "property": "electric field gradients and quadrupole couplings", "method": {"name": "r²SCAN", "program": "dft", "known_error": "In our tests on 74 crystals, 83 quadrupole couplings of various elements lay typically 10% from the measured ones, and within 25% four times in five, though small ones can be far off."}, "notes": ["The gradients are for atoms at rest. Vzz is the tensor's principal value of largest size. A coupling is the size of eQVzz/h, for the isotope's tabulated quadrupole moment Q (Stone, IAEA, INDC(NDS)-0833, 2021). A site's number counts its element's sites in the structure's order."], "caution": "Some of these results are doubtful; see the notes after them.", "values": {"sites": {"Sr1": {"Vzz_1e21_V_per_m2": -1.29, "asymmetry": 0.0, "isotope": "87Sr", "quadrupole_coupling_size_MHz": 9.48, "highest_NQR_line_MHz": 1.58}, "Sr2": {"Vzz_1e21_V_per_m2": -1.06, "asymmetry": 0.0, "isotope": "87Sr", "quadrupole_coupling_size_MHz": 7.78, "highest_NQR_line_MHz": 1.3}, "Sr3": {"Vzz_1e21_V_per_m2": 0.57, "asymmetry": 0.0, "isotope": "87Sr", "quadrupole_coupling_size_MHz": 4.18, "highest_NQR_line_MHz": 0.696}, "Mg1": {"Vzz_1e21_V_per_m2": -0.06, "asymmetry": 0.0, "isotope": "25Mg", "quadrupole_coupling_size_MHz": 0.272, "highest_NQR_line_MHz": 0.082}, "Mg2": {"Vzz_1e21_V_per_m2": -0.05, "asymmetry": 0.0, "isotope": "25Mg", "quadrupole_coupling_size_MHz": 0.258, "highest_NQR_line_MHz": 0.077}, "Zn": {"Vzz_1e21_V_per_m2": -0.07, "asymmetry": 0.0, "Vzz_axis": "along c", "isotope": "67Zn", "quadrupole_coupling_size_MHz": 0.204, "highest_NQR_line_MHz": 0.061}}}, "structure": {"cell": {"a": 4.07, "c": 21.3}, "sites": [["Sr", "1a", 0, 0, 0], ["Sr", "2g", 0, 0, 0.2057], ["Sr", "2g", 0, 0, 0.4125], ["Mg", "2h", 0.5, 0.5, 0.1031], ["Mg", "2h", 0.5, 0.5, 0.3077], ["Zn", "1d", 0.5, 0.5, 0.5]], "relaxed_in": "r²SCAN", "starting_structure": "a calculated one from the Alexandria database"}, "ground_state": {"method": "r²SCAN", "program": "dft", "energy_above_hull_meV_per_atom": 42, "magnetic_order": "none"}, "notes_on_the_results": {"notes": ["At Zn, a coarser mesh of k-points changes the gradient by 13%.", "At Sr1, Sr2, Sr3, Mg1 and Mg2, a coarser mesh of k-points may change the gradient by up to a quarter, or by 0.04 × 10²¹ V/m² where it is small."]}, "run_times": {"this_property": ["r²SCAN single point with electric field gradients, 2 runs (10 atoms): 9 s (512 k-points) and 15 s (1,176 k-points) on 16 vCPUs (AMD EPYC)."]}}